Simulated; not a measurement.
{"formula": "CaPd3Au", "space_group": "Imma", "property": "orbital make-up of the electronic states", "method": {"name": "r²SCAN, with Löwdin's projections of the states", "program": "our DFT code", "known_error": "In our tests on 61 crystals, our DFT code and VASP agreed within 0.05 eV on a centre and 1 point on a share nine times in ten, but another choice of orbitals often changes a share by 10 to 60% of itself, and typically moves a centre by 0.1 eV, or by 0.3 for an early metal's d and 0.7 for a metal's p."}, "notes": ["Our DFT code projects the states on free atoms' orbitals, made orthogonal by Löwdin's method, and our own script averages over energy, so counts and shares are approximate.", "A shell's centre is the mean energy of the middle 80% of its filled states, over all its element's atoms, and its marks are the means around their 10% and 90% points. Its count includes its share of the bonds, so a formally empty shell has one too.", "Energies are from the Fermi level, and states are counted down to −12 eV. A shell may have gaps between its marks, so its centre is a mean and needn't be a level. Weight in a distant band can pull a mark far out, and the centre too.", "Densities of states are of both spins, and are converged to about 5%, except beside narrow peaks and in dips. Those at the Fermi level are averaged over about 0.1 eV, so beside a steep edge they take in its tail.", "The rest of the states lies in shells that aren't named, such as most elements' outer s, or in no orbital, as between the atoms. Most metals' empty p shells aren't projected on, so their neighbours' counts and shares take in part of that weight.", "The empty d shell of Ca is projected on for the shares, and not for the counts.", "The d shell of Ca is wide enough to take in part of the neighbours' states, so its weight at the Fermi level can be too high.", "These states are calculated without spin–orbit coupling, which would split Au 5d."], "structure": {"cell": {"a": 5.285, "b": 7.444, "c": 9.497}, "sites": [["Ca", "4e", 0, 0.25, 0.4993], ["Pd", "4e", 0, 0.25, 0.2053], ["Pd", "8g", 0.25, 0.5659, 0.25], ["Au", "4a", 0, 0, 0]], "relaxed_in": "r²SCAN", "starting_structure": "a calculated one from the Alexandria database"}, "values": {"filled_shells": {"Pd 4d": {"electrons_per_atom": 9.5, "centre_eV": -2.48, "lower_mark_eV": -4.5, "upper_mark_eV": -0.8}, "Au 5d": {"electrons_per_atom": 9.8, "centre_eV": -4.23, "lower_mark_eV": -5.2, "upper_mark_eV": -2.0}}, "states_at_the_fermi_level_per_eV_per_atom": 0.44, "mean_states_per_eV_per_atom_in_ranges_from_the_fermi_level": {"−1.5 to 0 eV": 1.15, "−0.3 to 0 eV": 0.59, "0 to 0.3 eV": 0.4, "0 to 1.5 eV": 0.34}, "shares_at_the_fermi_level_percent": {"Pd 4d": 67, "Ca 3d": 5, "Au 5d": 4, "the rest": 24}, "states_at_the_fermi_level_per_eV_per_atom_of_its_element": {"Ca 3d": 0.11, "Pd 4d": 0.49, "Au 5d": 0.079}}, "ground_state": {"method": "r²SCAN", "program": "our DFT code", "energy_above_hull_meV_per_atom": 52, "magnetic_order": "none"}, "notes_on_the_results": {"notes": ["Within 1.5 eV of the Fermi level the density of states, per eV and atom and averaged over about 0.1 eV, is highest (1.96) at −1.25 eV. Within 1.5 eV of the Fermi level it is lowest (0.29) at +0.75 eV."]}, "run_times": {"this_property": ["Our DFT code, r²SCAN single point with density of states, 2 runs (10 atoms, 8×8×8 k-mesh, 15×15×15 k-mesh for the density of states): 34 to 61 s each on 16 vCPUs.", "Of these, the runs added for the analysis of the shells (methods run: r²SCAN) used 16 vCPU-minutes.", "Of these, the runs added for the analysis of the Fermi level (methods run: r²SCAN) used 9.1 vCPU-minutes.", "A calculation may also rest on runs that weren't added for it."]}}